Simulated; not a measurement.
{"formula": "AgGeF5", "space_group": "C2/c", "property": "dielectric response", "method": {"name": "r²SCAN perturbation theory, at 0 K", "program": "dft"}, "notes": ["The indices and the reflectance, at normal incidence, hold well below the gap and above the vibrations, and the polarisability is by Clausius and Mossotti's relation. A single permittivity is a mean over directions, and the single index and the reflectance follow from the mean electronic permittivity. The principal indices are listed lowest first, and the birefringence is their spread.", "Tensors have x along a and y in the plane of a and b, and a Born tensor is that of the atom at its site's listed position, with a row for each direction of the field. An element's sites are numbered in the structure's order.", "The listed frequencies are harmonic, at Γ and transverse, with each degenerate set given once, and a negative one is imaginary. Stability away from Γ wasn't calculated.", "The remaining notes are on the crystal's structure and ground state.", "r²SCAN puts Cu's and Ag's filled d levels too high, so such a compound's gap is typically 1 to 2 eV too narrow, and can close."], "caution": "Some of these results are doubtful; see the notes after them.", "structure": {"cell": {"a": 8.725, "b": 6.574, "c": 7.499, "beta": 112.76}, "sites": [["Ag", "4e", 0, 0.478, 0.25], ["Ge", "4a", 0, 0, 0], ["F", "4e", 0, 0.05, 0.25], ["F", "8f", 0.0641, 0.2564, 0.9979], ["F", "8f", 0.2082, 0.0794, 0.6059]], "relaxed_in": "r²SCAN", "starting_structure": "a calculated one from the Alexandria database"}, "values": {"static_permittivity": null, "electronic_permittivity": 2.32, "ionic_permittivity": null, "refractive_index": 1.52, "principal_refractive_indices": [1.514, 1.52, 1.53], "birefringence": 0.017, "reflectance_below_the_gap": 0.043, "electronic_polarisability_Å3_per_formula_unit": 7.21, "static_permittivity_tensor": null, "electronic_permittivity_tensor": [[2.32, 0, 0.03], [0, 2.31, 0], [0.03, 0, 2.32]], "born_charges_e": [{"site": "Ag", "mean": 1.37, "tensor": [[1.38, 0, 0.06], [0, 1.39, 0], [0.08, 0, 1.34]]}, {"site": "Ge", "mean": 3.81, "tensor": [[3.59, -0.26, -0.21], [0.13, 3.76, 0.17], [-0.26, 0.12, 4.09]]}, {"site": "F1", "mean": -1.23, "tensor": [[-0.84, 0, 0.61], [0, -0.8, 0], [0.62, 0, -2.06]]}, {"site": "F2", "mean": -1.02, "tensor": [[-0.74, -0.13, 0.09], [-0.14, -1.44, 0.03], [0.1, 0.06, -0.87]]}, {"site": "F3", "mean": -0.95, "tensor": [[-1.32, -0.15, -0.32], [-0.08, -0.73, -0.04], [-0.32, -0.07, -0.81]]}], "infrared_active_frequencies_cm-1": [68, 100, 107, 119, 123, 162, 166, 200, 207, 220, 245, 306, 308, 324, 333, 393, 510, 617, 624, 670, 672], "permittivity_that_each_adds": null, "other_optical_frequencies_cm-1": [-37, 38, 59, 82, 83, 121, 131, 202, 214, 300, 316, 334, 339, 470, 493, 511, 631, 653], "highest_polar_longitudinal_frequency_cm-1": 726}, "ground_state": {"method": "r²SCAN", "program": "dft", "energy_above_hull_meV_per_atom": 18, "magnetic_order": "none"}, "notes_on_the_results": {"notes": ["The static permittivity is too unsure to count as a result. A vibration at Γ is imaginary, at 37i cm⁻¹, so in r²SCAN the crystal would distort, unless zero-point motion or heat holds it. The ions' response holds only at a minimum. Moving the atoms along the vibration at 37i cm⁻¹ would lower the space group to P-1. As calculated, the static permittivity would be 5.68 along b, and from 4.44 to 10.5 in the plane of a and c, with a mean of 6.88.", "The lowest optical vibration's kinetic energy is 94% F, and the highest one's 71% F and 29% Ge.", "By site, the lowest vibration's kinetic energy is 50% F3, 31% F1 and 12% F2.", "The structure's symmetry forbids piezoelectricity.", "The remaining notes are on the crystal's structure and ground state.", "The crystal lies 18 meV per atom above another structure of this formula, one from Alexandria in space group C2/c too but with its atoms arranged differently."], "on_the_method": {"known_error": "In our tests against measurements, in r²SCAN, electronic permittivities under 5, in transition metals' compounds, were typically 10% off (4 crystals)."}}, "run_times": {"this_property": ["r²SCAN DFPT Γ-point phonons, permittivity and Born charges with their ground state (14 atoms, 75 k-points, further k-points of its own for the field's response): 61 s on 16 vCPUs (Intel Xeon)."]}}